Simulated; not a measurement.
{"material": "amorphous Ca₆₈Zr₂₀B₇P₅", "nominal_atomic_percent": {"B": 7.0, "Ca": 68.0, "P": 5.0, "Zr": 20.0}, "how_its_cells_were_made": "The learned potential PET-MAD-S 1.6 cooled 6 melts of about 100 atoms (starting temperature 3700 to 4300 K) at 100 to 120 K/ps, with its pressure corrected to DFT's, to 45% of their starting temperature, and then to 300 K in a few ps. VASP, in r²SCAN at one k-point, without spin, then relaxed each glass's atoms and volume at 0 K. So fast a quench leaves more disorder than a real glass has, and the composition may really crystallise or unmix.", "caution": "Some of these results are doubtful; see the notes after them.", "cell": "Number 4 of 6. One cell's values scatter about the glass's.", "atoms_in_the_cell": {"B": 7, "Ca": 68, "P": 5, "Zr": 20}, "structure": {"method": "A learned potential's quench, relaxed in r²SCAN by VASP.", "cubic_cell_side_angstrom": 15.152, "positions_angstrom": {"B": [[4.37, 13.81, 9.18], [7.65, 11.79, 6.34], [3.74, 0.45, 11.62], [3.59, 0.02, 9.92], [6.21, 11.94, 7.24], [5.89, 13.62, 0.52], [8.06, 12.99, 3.15]], "Ca": [[13.9, 15.0, 8.26], [4.44, 0.53, 4.58], [14.22, 8.38, 5.05], [11.42, 8.63, 0.22], [5.03, 9.49, 12.15], [10.85, 1.98, 7.43], [4.33, 1.88, 0.95], [12.04, 11.84, 9.54], [3.54, 13.43, 1.68], [10.31, 9.1, 7.04], [6.57, 2.39, 12.91], [5.38, 5.44, 11.4], [14.24, 5.18, 3.16], [1.78, 7.52, 12.69], [8.3, 11.68, 11.99], [12.02, 0.87, 0.32], [0.39, 1.46, 1.99], [7.17, 7.81, 2.45], [10.0, 13.2, 6.26], [1.17, 11.31, 3.41], [4.65, 4.09, 7.32], [10.09, 12.08, 0.85], [11.67, 13.06, 12.99], [5.39, 5.46, 15.06], [8.51, 2.82, 0.92], [10.95, 3.2, 3.84], [10.44, 2.62, 12.43], [15.02, 8.43, 0.97], [8.12, 9.29, 14.5], [13.2, 6.21, 12.46], [1.88, 11.28, 13.93], [7.52, 2.61, 9.26], [1.73, 4.49, 10.58], [14.0, 12.7, 0.8], [14.54, 11.62, 6.95], [9.94, 14.81, 3.03], [8.4, 5.57, 6.41], [14.82, 3.0, 13.47], [13.19, 14.41, 4.24], [1.77, 4.95, 0.43], [13.72, 3.52, 9.48], [7.47, 8.19, 9.65], [2.52, 9.63, 6.41], [5.28, 7.06, 5.48], [8.85, 5.85, 13.29], [1.25, 14.85, 13.89], [6.15, 4.06, 3.48], [8.14, 14.54, 14.24], [10.4, 7.35, 3.61], [14.4, 2.51, 5.78], [13.17, 0.55, 11.6], [2.51, 3.49, 4.32], [11.87, 4.74, 0.4], [2.43, 7.12, 3.47], [1.67, 10.5, 9.93], [1.1, 5.71, 6.98], [11.97, 10.85, 3.59], [7.72, 1.41, 5.5], [1.45, 14.55, 5.39], [4.8, 10.33, 3.79], [13.68, 10.15, 12.72], [3.83, 7.62, 8.98], [10.59, 8.86, 11.25], [9.64, 14.68, 10.08], [3.93, 8.85, 0.63], [13.99, 8.0, 9.16], [12.3, 5.57, 6.56], [10.36, 5.4, 9.76]], "P": [[8.03, 8.24, 5.21], [9.36, 9.65, 1.99], [3.6, 12.81, 4.46], [5.58, 12.5, 12.12], [10.63, 10.54, 13.48]], "Zr": [[4.03, 12.72, 6.99], [5.92, 14.77, 10.76], [6.44, 13.12, 4.88], [0.01, 13.14, 11.04], [3.15, 13.25, 11.37], [4.85, 0.7, 7.91], [6.97, 11.67, 1.68], [8.45, 10.76, 4.28], [3.22, 2.35, 12.96], [4.17, 2.42, 10.21], [5.42, 11.64, 9.54], [8.27, 11.41, 8.6], [1.39, 0.8, 10.78], [6.49, 9.72, 6.81], [1.82, 13.81, 8.74], [4.82, 14.64, 13.71], [6.98, 14.02, 7.9], [5.43, 11.71, 14.57], [2.07, 1.74, 8.06], [6.91, 14.87, 2.17]]}}, "density": {"method": "The volume that VASP's r²SCAN gave after the learned potential's quench.", "known_error": "Against 31 measured amorphous metals it was 3% high on average, and its root-mean-square error in a change was 9%.", "g_per_cm3": 2.28}, "resistivity": {"method": "Calculated by the Kubo–Greenwood formula, in r²SCAN without spin, by our plane-wave PAW DFT code, at 500 eV on a shifted 3×3×3 mesh. The formula's delta function is broadened to a half-width of 0.1 eV at 1/e of its height. The conductivity is averaged over the axes. The structure is VASP's relaxed one, with no thermal motion, so the temperature enters only by the Fermi function. Spin–orbit coupling, localisation beyond the cell, and a real sample's impurities, voids and surfaces are left out.", "known_error": "It narrowly missed our bar on 93 measured amorphous metals with under 40% of Mn, Fe and Co. It was about 10% low on average, and the root-mean-square error of the logarithm was 26% (32% among films), against 53% for one constant. By a split made afterwards, the 71 that are based on transition metals give 21% against 28%, with 83% of clearly different pairs in the right order, where our bar is 85%. All ten that measure over 300 µΩ cm came out at 0.4 to 0.7 of that. Only one of the 93 held nitrogen, and none was a boride or phosphide of an early transition metal.", "cautions": ["Some of these results are doubtful; see the notes after them."], "at_300_k_microohm_cm": 143.0, "at_other_broadenings_microohm_cm": {"0.05 eV": 150.0, "0.2 eV": 147.0, "0.4 eV": 174.0}, "notes_on_the_results": {"cautions": ["In this cell, the program found no broadening at which the conductivity is level at 300 K.", "Among the checked alloys that were calculated at 100 to 200 µΩ cm, one constant did as well as this method (22%), so a small difference from another such alloy may not be real."]}}, "density_of_states": {"method": "Our sums over the same levels, in r²SCAN without spin, by our plane-wave PAW DFT code, each broadened by exp(−x²/s²) with s = 0.15 eV, and counting both spins.", "known_error": "It wasn't checked against measurements. A measured Sommerfeld coefficient is larger than the bare one, by the electrons' coupling to vibrations and spins.", "at_the_fermi_level_per_ev_and_atom": 1.0}, "notes_on_the_results": {"caution": ["Some or all of this alloy's cells have partly unmixed, into domains about as wide as a cell. So the values can depend on the cell's size, and needn't be a uniform glass's."]}, "run_times": ["r²SCAN ground state and Kubo–Greenwood sums in our DFT code (100 atoms): 792 s on 16 vCPUs (Intel Xeon)."]}